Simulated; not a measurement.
{"formula": "BaSrMnZn2As2O2", "space_group": "I4mm", "property": "magnetic moments under pressure", "method": {"name": "r²SCAN, from cells of slightly less and more volume with the shape and atoms relaxed, at 0 K", "program": "dft", "known_error": "In our tests of r²SCAN on three strongly magnetic metals, the net moment's fall with pressure was within 12% of the measured one in two of them, but three times too small in YFe₂, and in 29 crystals whose d ln m/d ln V was 1 or more, another meta-GGA found no magnetic order in half, and typically differed by a factor of two in the rest."}, "notes": ["The remaining notes are on the crystal's structure and ground state.", "r²SCAN can give a metal moments that are too large, or that the real one lacks, and can choose the wrong order."], "caution": "The crystal's structure or ground state is in some doubt; see the notes after the results.", "values": {"log_moment_slope_with_log_volume": 0.11, "hydrostatic_bulk_modulus_GPa": 67.8}, "structure": {"cell": {"a": 4.176, "c": 19.122}, "sites": [["Ba", "2a", 0, 0, 0], ["Sr", "2a", 0, 0, 0.1781], ["Mn", "2a", 0, 0, 0.6013], ["Zn", "4b", 0, 0.5, 0.3344], ["As", "2a", 0, 0, 0.411], ["As", "2a", 0, 0, 0.7561], ["O", "4b", 0, 0.5, 0.0959]], "relaxed_in": "r²SCAN", "starting_structure": "a calculated one from the Open Quantum Materials Database"}, "ground_state": {"method": "r²SCAN", "program": "dft", "energy_above_hull_meV_per_atom": 25, "magnetic_order": "antiferromagnetic", "kind_of_order_is_decided_in_this_method": false}, "notes_on_the_results": {"notes": ["With 2% less and more volume (steps of 0.02 in ln V), and the shape and atoms relaxed, in the same magnetic order, the pressure changes by +1.42 and −1.29 GPa, which is a bulk modulus of 67.8 GPa. Each 1% of volume changes a by 0.22% and c by 0.56%.", "The integral of the spin density's size, which is 0.54 μB per atom, changes by −0.20% when squeezed and by +0.24% when stretched, so d ln m/d ln V is 0.11.", "The remaining notes are on the crystal's structure and ground state.", "The magnetic order is undecided, since the lowest states are too close to rank with confidence."]}, "run_times": {"this_property": ["r²SCAN relaxation in a fixed cell, 5 runs (18 atoms, 288 k-points, spin-polarised): from 41 s (2 steps) to 64 s (4 steps) on 16 vCPUs (AMD EPYC), summing to 4.4 min."]}}